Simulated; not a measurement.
{"material": "amorphous DyGaO₃ on GaN", "family": "amorphous insulators on GaN and silicon carbide", "design": {"channel": "GaN", "host": "Dy", "guest": "Ga", "share": 0.5, "nitrogen": 0}, "what": "one periodic stack of amorphous DyGaO₃ and GaN(0001), with two interfaces", "formula": "Dy23Ga143H18N120O78", "method": "Quenched from the melt with the learned potential PET-MAD, and partly relaxed in r²SCAN (our DFT code) with the channel's inner planes held. The barriers use this stack's line-up, HSE06 edges for the channel, and dielectric-dependent PBE0 edges for the vibrating glass. The channel is two mirrored halves, whose backs are capped with hydrogen and face each other across a gap.", "check_against_measurements": {"summary": "Barriers for holes were compared with 18 photoemission values from three groups, mostly of simple oxides on GaN. A change of insulator within one group's values was 0.63 eV off, against 1.03 eV for predicting no change, but among the metal oxides alone it was hardly better than predicting no change. Barriers for electrons failed the same check (1.6 eV off, no better than no change), and oxynitrides, the interface's own dipole and the other properties are unchecked.", "properties": {"barrier for holes": {"bar": "missed, with an error in a change of 0.63 eV, where 0.5 was allowed and predicting no change gives 1.03", "least_change_taken_as_resolved": "0.65 eV"}}, "failed": {"barrier for electrons": "an error in a change of 1.63 eV, against a bar of 0.50 and 1.60 for predicting no change"}}, "known_limit": "Against 12 measured cases on GaN and SiC, ten of this method's conduction edges were within about 0.8 eV, as often high as low. MgO's was about 3 eV too low, and that of an oxide of Al and Ti 1.5 eV too high. So a change in the barrier for electrons between insulators was no better than predicting none. Where our DFT code holds a lanthanide's 4f shell in the core, it uses pslibrary's PAW files with an added f projector. That projector was set by agreement with VASP, so a repeat in VASP isn't wholly independent.", "caveats": ["The learned potential treated Dy as Y. DFT has Dy with its 4f shell in the core, so the edges leave out any 4f levels.", "By our own rule, a cell is partly crystallised if its cations' strongest Bragg peak is over half a perfect crystal's. Glassy ones have 0.15 to 0.4 of it, and some lie between.", "The hybrid's gaps of these glasses can miss those of real films by about 2 eV either way. Silica's is 9.9 eV against a measured 8.9 (Afanas'ev and Stesmans, 2000), and MgO's barriers on GaN are 2.3 eV for holes and 0.1 for electrons, against a measured 1.2 and 2.8 (Supardan and colleagues, 2019)."], "against_photoemission": "This very pair wasn't compared. In the check's Ga₂O₃ on GaN, the insulator's conduction edge over the channel's valence edge is 0.38 eV below one group's measured value, and the barrier for holes is within 0.1 eV of one group's measured value. This design may miss by another amount.", "quench_ps": 13.8, "partly_crystallised": false, "strongest_bragg_peak_of_the_cations": 0.233, "barriers_ev": {"electrons": 0.806, "holes": 1.362}, "r2scan_gap_at_one_k_point_ev": 2.368, "largest_force_left_ev_angstrom": 0.562, "structure_from_learned_potential": {"lattice_angstrom": [[9.567, 5.524, 0.0], [-9.567, 5.524, 0.0], [0.0, 0.0, 47.278]], "sites_fractional": [["Ga", 0.9975, 0.4967, 0.5926], ["Ga", 0.1675, 0.8379, 0.5916], ["Ga", 0.002, 0.0045, 0.5937], ["Ga", 0.1611, 0.3292, 0.5932], ["Ga", 0.3271, 0.6647, 0.5948], ["Ga", 0.3419, 0.1673, 0.5946], ["Ga", 0.4937, 0.4984, 0.5935], ["Ga", 0.6695, 0.8308, 0.5923], ["Ga", 0.4984, 0.9995, 0.5879], ["Ga", 0.6656, 0.3415, 0.5964], ["Ga", 0.8294, 0.6678, 0.5926], ["Ga", 0.8317, 0.1631, 0.5928], ["N", 0.164, 0.6669, 0.5797], ["N", 0.3352, 0.0009, 0.578], ["N", 0.1726, 0.1665, 0.5805], ["N", 0.3285, 0.4998, 0.5802], ["N", 0.4991, 0.8314, 0.5808], ["N", 0.5014, 0.3361, 0.58], ["N", 0.6618, 0.6625, 0.5791], ["N", 0.8337, 0.999, 0.5788], ["N", 0.6646, 0.1714, 0.5814], ["N", 0.8309, 0.5009, 0.5801], ["N", 0.9962, 0.8343, 0.5797], ["N", 0.9951, 0.3301, 0.5791], ["Ga", 0.1663, 0.6663, 0.5386], ["Ga", 0.3327, 0.0006, 0.5372], ["Ga", 0.1679, 0.1666, 0.539], ["Ga", 0.333, 0.4999, 0.5389], ["Ga", 0.4995, 0.8315, 0.5383], ["Ga", 0.5006, 0.3337, 0.539], ["Ga", 0.6661, 0.6654, 0.5382], ["Ga", 0.834, 0.9998, 0.5381], ["Ga", 0.668, 0.1693, 0.5386], ["Ga", 0.8327, 0.4997, 0.5388], ["Ga", 0.999, 0.8335, 0.5385], ["Ga", 0.9999, 0.333, 0.5383], ["N", 0.0, 0.5, 0.525], ["N", 0.1667, 0.8333, 0.525], ["N", 0.0, 0.0, 0.525], ["N", 0.1667, 0.3333, 0.525], ["N", 0.3333, 0.6667, 0.525], ["N", 0.3333, 0.1667, 0.525], ["N", 0.5, 0.5, 0.525], ["N", 0.6667, 0.8333, 0.525], ["N", 0.5, 0.0, 0.525], ["N", 0.6667, 0.3333, 0.525], ["N", 0.8333, 0.6667, 0.525], ["N", 0.8333, 0.1667, 0.525], ["Ga", 0.0, 0.5, 0.4836], ["Ga", 0.1667, 0.8333, 0.4836], ["Ga", 0.0, 0.0, 0.4836], ["Ga", 0.1667, 0.3333, 0.4836], ["Ga", 0.3333, 0.6667, 0.4836], ["Ga", 0.3333, 0.1667, 0.4836], ["Ga", 0.5, 0.5, 0.4836], ["Ga", 0.6667, 0.8333, 0.4836], ["Ga", 0.5, 0.0, 0.4836], ["Ga", 0.6667, 0.3333, 0.4836], ["Ga", 0.8333, 0.6667, 0.4836], ["Ga", 0.8333, 0.1667, 0.4836], ["N", 0.1667, 0.6667, 0.4701], ["N", 0.3333, 1.0, 0.4701], ["N", 0.1667, 0.1667, 0.4701], ["N", 0.3333, 0.5, 0.4701], ["N", 0.5, 0.8333, 0.4701], ["N", 0.5, 0.3333, 0.4701], ["N", 0.6667, 0.6667, 0.4701], ["N", 0.8333, 1.0, 0.4701], ["N", 0.6667, 0.1667, 0.4701], ["N", 0.8333, 0.5, 0.4701], ["N", 0.0, 0.8333, 0.4701], ["N", 1.0, 0.3333, 0.4701], ["Ga", 0.1667, 0.6667, 0.4287], ["Ga", 0.3333, 1.0, 0.4287], ["Ga", 0.1667, 0.1667, 0.4287], ["Ga", 0.3333, 0.5, 0.4287], ["Ga", 0.5, 0.8333, 0.4287], ["Ga", 0.5, 0.3333, 0.4287], ["Ga", 0.6667, 0.6667, 0.4287], ["Ga", 0.8333, 1.0, 0.4287], ["Ga", 0.6667, 0.1667, 0.4287], ["Ga", 0.8333, 0.5, 0.4287], ["Ga", 0.0, 0.8333, 0.4287], ["Ga", 1.0, 0.3333, 0.4287], ["N", 0.0, 0.5, 0.4151], ["N", 0.1667, 0.8333, 0.4151], ["N", 0.0, 0.0, 0.4151], ["N", 0.1667, 0.3333, 0.4151], ["N", 0.3333, 0.6667, 0.4151], ["N", 0.3333, 0.1667, 0.4151], ["N", 0.5, 0.5, 0.4151], ["N", 0.6667, 0.8333, 0.4151], ["N", 0.5, 0.0, 0.4151], ["N", 0.6667, 0.3333, 0.4151], ["N", 0.8333, 0.6667, 0.4151], ["N", 0.8333, 0.1667, 0.4151], ["Ga", 0.0, 0.5, 0.3737], ["Ga", 0.1667, 0.8333, 0.3737], ["Ga", 0.0, 0.0, 0.3737], ["Ga", 0.1667, 0.3333, 0.3737], ["Ga", 0.3333, 0.6667, 0.3737], ["Ga", 0.3333, 0.1667, 0.3737], ["Ga", 0.5, 0.5, 0.3737], ["Ga", 0.6667, 0.8333, 0.3737], ["Ga", 0.5, 0.0, 0.3737], ["Ga", 0.6667, 0.3333, 0.3737], ["Ga", 0.8333, 0.6667, 0.3737], ["Ga", 0.8333, 0.1667, 0.3737], ["N", 0.1667, 0.6667, 0.3602], ["N", 0.3333, 1.0, 0.3602], ["N", 0.1667, 0.1667, 0.3602], ["N", 0.3333, 0.5, 0.3602], ["N", 0.5, 0.8333, 0.3602], ["N", 0.5, 0.3333, 0.3602], ["N", 0.6667, 0.6667, 0.3602], ["N", 0.8333, 1.0, 0.3602], ["N", 0.6667, 0.1667, 0.3602], ["N", 0.8333, 0.5, 0.3602], ["N", 0.0, 0.8333, 0.3602], ["N", 1.0, 0.3333, 0.3602], ["H", 0.3333, 1.0, 0.3386], ["H", 0.1667, 0.1667, 0.3386], ["H", 0.3333, 0.5, 0.3386], ["H", 0.5, 0.8333, 0.3386], ["H", 0.6667, 0.6667, 0.3386], ["H", 0.6667, 0.1667, 0.3386], ["H", 0.8333, 0.5, 0.3386], ["H", 0.0, 0.8333, 0.3386], ["H", 1.0, 0.3333, 0.3386], ["Ga", 0.0013, 0.4952, 0.9992], ["Ga", 0.1721, 0.8302, 0.0003], ["Ga", 0.9997, 0.9982, 0.0011], ["Ga", 0.1677, 0.3303, 0.999], ["Ga", 0.3363, 0.664, 0.9986], ["Ga", 0.3304, 0.1635, 0.0025], ["Ga", 0.5052, 0.5005, 0.0006], ["Ga", 0.6706, 0.8341, 0.0009], ["Ga", 0.5024, 0.0001, 0.0019], ["Ga", 0.6622, 0.326, 0.9998], ["Ga", 0.8324, 0.6595, 1.0], ["Ga", 0.8395, 0.1644, 1.0], ["N", 0.1681, 0.6615, 0.0131], ["N", 0.3329, 0.9974, 0.015], ["N", 0.164, 0.1649, 0.0144], ["N", 0.3348, 0.4979, 0.0128], ["N", 0.5011, 0.8304, 0.0134], ["N", 0.5003, 0.3313, 0.014], ["N", 0.6724, 0.6675, 0.0141], ["N", 0.8351, 0.9976, 0.0149], ["N", 0.6719, 0.1658, 0.0135], ["N", 0.8322, 0.4945, 0.0128], ["N", 0.0007, 0.8279, 0.0122], ["N", 0.0043, 0.3331, 0.0136], ["Ga", 0.167, 0.6656, 0.0545], ["Ga", 0.3329, 0.9995, 0.0556], ["Ga", 0.166, 0.167, 0.0553], ["Ga", 0.3332, 0.4998, 0.0544], ["Ga", 0.4998, 0.8324, 0.0548], ["Ga", 0.5005, 0.3335, 0.0552], ["Ga", 0.6677, 0.6672, 0.0551], ["Ga", 0.8336, 0.0001, 0.0554], ["Ga", 0.668, 0.167, 0.0549], ["Ga", 0.8333, 0.4991, 0.0545], ["Ga", 0.0001, 0.8324, 0.0545], ["Ga", 0.001, 0.3336, 0.0546], ["N", 0.0, 0.5, 0.0685], ["N", 0.1667, 0.8333, 0.0685], ["N", 0.0, 0.0, 0.0685], ["N", 0.1667, 0.3333, 0.0685], ["N", 0.3333, 0.6667, 0.0685], ["N", 0.3333, 0.1667, 0.0685], ["N", 0.5, 0.5, 0.0685], ["N", 0.6667, 0.8333, 0.0685], ["N", 0.5, 0.0, 0.0685], ["N", 0.6667, 0.3333, 0.0685], ["N", 0.8333, 0.6667, 0.0685], ["N", 0.8333, 0.1667, 0.0685], ["Ga", 0.0, 0.5, 0.1099], ["Ga", 0.1667, 0.8333, 0.1099], ["Ga", 0.0, 0.0, 0.1099], ["Ga", 0.1667, 0.3333, 0.1099], ["Ga", 0.3333, 0.6667, 0.1099], ["Ga", 0.3333, 0.1667, 0.1099], ["Ga", 0.5, 0.5, 0.1099], ["Ga", 0.6667, 0.8333, 0.1099], ["Ga", 0.5, 0.0, 0.1099], ["Ga", 0.6667, 0.3333, 0.1099], ["Ga", 0.8333, 0.6667, 0.1099], ["Ga", 0.8333, 0.1667, 0.1099], ["N", 0.1667, 0.6667, 0.1234], ["N", 0.3333, 1.0, 0.1234], ["N", 0.1667, 0.1667, 0.1234], ["N", 0.3333, 0.5, 0.1234], ["N", 0.5, 0.8333, 0.1234], ["N", 0.5, 0.3333, 0.1234], ["N", 0.6667, 0.6667, 0.1234], ["N", 0.8333, 1.0, 0.1234], ["N", 0.6667, 0.1667, 0.1234], ["N", 0.8333, 0.5, 0.1234], ["N", 0.0, 0.8333, 0.1234], ["N", 1.0, 0.3333, 0.1234], ["Ga", 0.1667, 0.6667, 0.1648], ["Ga", 0.3333, 1.0, 0.1648], ["Ga", 0.1667, 0.1667, 0.1648], ["Ga", 0.3333, 0.5, 0.1648], ["Ga", 0.5, 0.8333, 0.1648], ["Ga", 0.5, 0.3333, 0.1648], ["Ga", 0.6667, 0.6667, 0.1648], ["Ga", 0.8333, 1.0, 0.1648], ["Ga", 0.6667, 0.1667, 0.1648], ["Ga", 0.8333, 0.5, 0.1648], ["Ga", 0.0, 0.8333, 0.1648], ["Ga", 1.0, 0.3333, 0.1648], ["N", 0.0, 0.5, 0.1783], ["N", 0.1667, 0.8333, 0.1783], ["N", 0.0, 0.0, 0.1783], ["N", 0.1667, 0.3333, 0.1783], ["N", 0.3333, 0.6667, 0.1783], ["N", 0.3333, 0.1667, 0.1783], ["N", 0.5, 0.5, 0.1783], ["N", 0.6667, 0.8333, 0.1783], ["N", 0.5, 0.0, 0.1783], ["N", 0.6667, 0.3333, 0.1783], ["N", 0.8333, 0.6667, 0.1783], ["N", 0.8333, 0.1667, 0.1783], ["Ga", 0.0, 0.5, 0.2197], ["Ga", 0.1667, 0.8333, 0.2197], ["Ga", 0.0, 0.0, 0.2197], ["Ga", 0.1667, 0.3333, 0.2197], ["Ga", 0.3333, 0.6667, 0.2197], ["Ga", 0.3333, 0.1667, 0.2197], ["Ga", 0.5, 0.5, 0.2197], ["Ga", 0.6667, 0.8333, 0.2197], ["Ga", 0.5, 0.0, 0.2197], ["Ga", 0.6667, 0.3333, 0.2197], ["Ga", 0.8333, 0.6667, 0.2197], ["Ga", 0.8333, 0.1667, 0.2197], ["N", 0.1667, 0.6667, 0.2333], ["N", 0.3333, 1.0, 0.2333], ["N", 0.1667, 0.1667, 0.2333], ["N", 0.3333, 0.5, 0.2333], ["N", 0.5, 0.8333, 0.2333], ["N", 0.5, 0.3333, 0.2333], ["N", 0.6667, 0.6667, 0.2333], ["N", 0.8333, 1.0, 0.2333], ["N", 0.6667, 0.1667, 0.2333], ["N", 0.8333, 0.5, 0.2333], ["N", 0.0, 0.8333, 0.2333], ["N", 1.0, 0.3333, 0.2333], ["H", 0.3333, 1.0, 0.2548], ["H", 0.1667, 0.1667, 0.2548], ["H", 0.3333, 0.5, 0.2548], ["H", 0.5, 0.8333, 0.2548], ["H", 0.6667, 0.6667, 0.2548], ["H", 0.6667, 0.1667, 0.2548], ["H", 0.8333, 0.5, 0.2548], ["H", 0.0, 0.8333, 0.2548], ["H", 1.0, 0.3333, 0.2548], ["O", 0.444, 0.9487, 0.7601], ["O", 0.5556, 0.6312, 0.9126], ["O", 0.2174, 0.7834, 0.6813], ["O", 0.1064, 0.1187, 0.7537], ["Ga", 0.2917, 0.9577, 0.8223], ["O", 0.8472, 0.4051, 0.9102], ["Ga", 0.6847, 0.9741, 0.65], ["Dy", 0.0245, 0.7024, 0.6535], ["O", 0.1937, 0.2298, 0.6816], ["O", 0.1944, 0.4459, 0.8981], ["O", 0.6194, 0.4978, 0.8668], ["O", 0.8102, 0.1378, 0.6308], ["O", 0.7682, 0.1862, 0.8575], ["O", 0.6369, 0.8168, 0.8153], ["Ga", 0.7698, 0.217, 0.7164], ["O", 0.0558, 0.1568, 0.9139], ["Dy", 0.2045, 0.0458, 0.6601], ["Ga", 0.1527, 0.7779, 0.7174], ["O", 0.6689, 0.3695, 0.6362], ["O", 0.3815, 0.1361, 0.6908], ["O", 0.5574, 0.2277, 0.8861], ["O", 0.345, 0.6764, 0.7949], ["O", 0.8248, 0.7361, 0.8447], ["Dy", 0.1298, 0.0755, 0.8767], ["Ga", 0.1751, 0.1585, 0.9416], ["O", 0.4098, 0.1471, 0.8148], ["O", 0.2597, 0.9689, 0.8598], ["Ga", 0.7544, 0.3277, 0.8772], ["Dy", 0.5088, 0.6288, 0.7221], ["Ga", 0.8565, 0.8599, 0.653], ["O", 0.6973, 0.5031, 0.8033], ["O", 0.3853, 0.1546, 0.6315], ["O", 0.7873, 0.2365, 0.6764], ["Ga", 0.6492, 0.5204, 0.6505], ["O", 0.5869, 0.0919, 0.7103], ["O", 0.6507, 0.3194, 0.9599], ["Ga", 0.9189, 0.4096, 0.664], ["O", 0.829, 0.8321, 0.9173], ["O", 0.3112, 0.6523, 0.6334], ["Dy", 0.6561, 0.7236, 0.8744], ["Ga", 0.7784, 0.0475, 0.8777], ["O", 0.7003, 0.845, 0.9621], ["O", 0.6029, 0.8926, 0.8713], ["O", 0.1891, 0.0168, 0.9164], ["O", 0.3433, 0.6749, 0.9586], ["O", 0.1798, 0.8153, 0.961], ["O", 0.4839, 0.0037, 0.9638], ["O", 0.5908, 0.7828, 0.755], ["Dy", 0.0242, 0.8367, 0.9361], ["O", 0.3838, 0.3686, 0.7967], ["O", 0.0379, 0.3515, 0.7731], ["O", 0.8851, 0.5354, 0.6817], ["O", 0.4047, 0.6626, 0.6861], ["Ga", 0.4552, 0.753, 0.8287], ["O", 0.1799, 0.3274, 0.9592], ["Dy", 0.9888, 0.3088, 0.928], ["O", 0.4581, 0.2263, 0.7456], ["Ga", 0.2952, 0.783, 0.7723], ["Ga", 0.2952, 0.2224, 0.8212], ["O", 0.9747, 0.4681, 0.9604], ["O", 0.4865, 0.4935, 0.6327], ["Ga", 0.4322, 0.0619, 0.7304], ["Ga", 0.4724, 0.3456, 0.8819], ["O", 0.9958, 0.8601, 0.6751], ["O", 0.395, 0.9307, 0.9131], ["O", 0.6251, 0.5491, 0.6876], ["Dy", 0.6232, 0.9685, 0.7835], ["O", 0.8715, 0.8199, 0.7824], ["Ga", 0.9715, 0.1645, 0.7608], ["O", 0.6855, 0.8273, 0.6309], ["O", 0.8154, 0.6758, 0.6332], ["O", 0.4419, 0.9134, 0.8262], ["O", 0.4146, 0.608, 0.8526], ["O", 0.0088, 0.9957, 0.9613], ["O", 0.1237, 0.0621, 0.8212], ["O", 0.8256, 0.6349, 0.9568], ["O", 0.8435, 0.3909, 0.7324], ["O", 0.9812, 0.7297, 0.7326], ["O", 0.5081, 0.9522, 0.6514], ["Dy", 0.4586, 0.152, 0.9344], ["O", 0.0754, 0.4122, 0.6815], ["Dy", 0.6596, 0.6655, 0.7841], ["Ga", 0.8414, 0.997, 0.9399], ["O", 0.8615, 0.085, 0.7924], ["Dy", 0.8865, 0.2938, 0.8158], ["Dy", 0.0699, 0.9055, 0.764], ["O", 0.9863, 0.505, 0.6308], ["Dy", 0.3579, 0.4979, 0.9327], ["O", 0.1898, 0.843, 0.7929], ["Dy", 0.0779, 0.4448, 0.7281], ["Dy", 0.2858, 0.2349, 0.7244], ["Dy", 0.251, 0.4521, 0.7887], ["Dy", 0.9833, 0.1808, 0.6658], ["O", 0.1997, 0.6704, 0.7415], ["O", 0.7914, 0.0979, 0.9141], ["O", 0.1306, 0.3865, 0.8302], ["Ga", 0.3659, 0.7748, 0.6641], ["O", 0.9183, 0.1872, 0.7248], ["O", 0.3145, 0.1599, 0.9641], ["Ga", 0.7611, 0.5509, 0.8392], ["O", 0.5303, 0.5359, 0.963], ["O", 0.1775, 0.8729, 0.6289], ["Ga", 0.6787, 0.6865, 0.9428], ["Ga", 0.8156, 0.4592, 0.9457], ["Dy", 0.4709, 0.9974, 0.8721], ["Dy", 0.5505, 0.1708, 0.664], ["O", 0.6174, 0.5387, 0.7467], ["O", 0.8015, 0.9645, 0.6765], ["Dy", 0.7849, 0.5481, 0.7202], ["O", 0.002, 0.0185, 0.6329], ["O", 0.6968, 0.2023, 0.7911], ["Ga", 0.2449, 0.4456, 0.8615], ["O", 0.3059, 0.2917, 0.8591], ["O", 0.2905, 0.4408, 0.7362], ["O", 0.2362, 0.959, 0.7306], ["O", 0.9133, 0.0171, 0.8635], ["O", 0.3881, 0.3119, 0.9161], ["Dy", 0.2979, 0.465, 0.6588], ["Ga", 0.3518, 0.8379, 0.9467], ["Dy", 0.8932, 0.9354, 0.8209], ["O", 0.8392, 0.4416, 0.8461], ["O", 0.1379, 0.3211, 0.631], ["O", 0.8788, 0.1553, 0.963], ["Dy", 0.5656, 0.2987, 0.785]]}, "structure_after_r2scan": {"lattice_angstrom": [[9.567, 5.524, 0.0], [-9.567, 5.524, 0.0], [0.0, 0.0, 47.278]], "sites_fractional": [["Ga", 0.9979, 0.5027, 0.5944], ["Ga", 0.1649, 0.8375, 0.5954], ["Ga", 0.0041, 0.0079, 0.5947], ["Ga", 0.1669, 0.336, 0.5956], ["Ga", 0.3302, 0.6643, 0.5946], ["Ga", 0.335, 0.17, 0.5942], ["Ga", 0.5018, 0.5035, 0.5912], ["Ga", 0.6715, 0.8354, 0.5938], ["Ga", 0.4987, 0.9974, 0.5885], ["Ga", 0.6685, 0.3403, 0.5927], ["Ga", 0.8332, 0.6725, 0.5939], ["Ga", 0.8373, 0.171, 0.5937], ["N", 0.1662, 0.6704, 0.581], ["N", 0.3336, 0.0008, 0.58], ["N", 0.1698, 0.1714, 0.5804], ["N", 0.332, 0.5006, 0.5799], ["N", 0.5011, 0.8318, 0.5806], ["N", 0.5004, 0.3342, 0.5792], ["N", 0.6689, 0.6713, 0.579], ["N", 0.8362, 0.0048, 0.5799], ["N", 0.666, 0.1686, 0.5807], ["N", 0.8336, 0.5059, 0.5796], ["N", 0.9998, 0.8385, 0.5805], ["N", 0.0015, 0.338, 0.5805], ["Ga", 0.1663, 0.6672, 0.5395], ["Ga", 0.3317, 0.9999, 0.5384], ["Ga", 0.1669, 0.1676, 0.5392], ["Ga", 0.3322, 0.4994, 0.5389], ["Ga", 0.5001, 0.8314, 0.5384], ["Ga", 0.4997, 0.3331, 0.5384], ["Ga", 0.6677, 0.6675, 0.5383], ["Ga", 0.8344, 0.0007, 0.5389], ["Ga", 0.6678, 0.168, 0.5383], ["Ga", 0.834, 0.5016, 0.5386], ["Ga", 0.9996, 0.8341, 0.5392], ["Ga", 0.0012, 0.3345, 0.5392], ["N", 0.0, 0.5, 0.525], ["N", 0.1667, 0.8333, 0.525], ["N", 0.0, 0.0, 0.525], ["N", 0.1667, 0.3333, 0.525], ["N", 0.3333, 0.6667, 0.525], ["N", 0.3333, 0.1667, 0.525], ["N", 0.5, 0.5, 0.525], ["N", 0.6667, 0.8333, 0.525], ["N", 0.5, 0.0, 0.525], ["N", 0.6667, 0.3333, 0.525], ["N", 0.8333, 0.6667, 0.525], ["N", 0.8333, 0.1667, 0.525], ["Ga", 0.0, 0.5, 0.4836], ["Ga", 0.1667, 0.8333, 0.4836], ["Ga", 0.0, 0.0, 0.4836], ["Ga", 0.1667, 0.3333, 0.4836], ["Ga", 0.3333, 0.6667, 0.4836], ["Ga", 0.3333, 0.1667, 0.4836], ["Ga", 0.5, 0.5, 0.4836], ["Ga", 0.6667, 0.8333, 0.4836], ["Ga", 0.5, 0.0, 0.4836], ["Ga", 0.6667, 0.3333, 0.4836], ["Ga", 0.8333, 0.6667, 0.4836], ["Ga", 0.8333, 0.1667, 0.4836], ["N", 0.1667, 0.6667, 0.4701], ["N", 0.3333, 1.0, 0.4701], ["N", 0.1667, 0.1667, 0.4701], ["N", 0.3333, 0.5, 0.4701], ["N", 0.5, 0.8333, 0.4701], ["N", 0.5, 0.3333, 0.4701], ["N", 0.6667, 0.6667, 0.4701], ["N", 0.8333, 1.0, 0.4701], ["N", 0.6667, 0.1667, 0.4701], ["N", 0.8333, 0.5, 0.4701], ["N", 0.0, 0.8333, 0.4701], ["N", 1.0, 0.3333, 0.4701], ["Ga", 0.1667, 0.6667, 0.4287], ["Ga", 0.3333, 1.0, 0.4287], ["Ga", 0.1667, 0.1667, 0.4287], ["Ga", 0.3333, 0.5, 0.4287], ["Ga", 0.5, 0.8333, 0.4287], ["Ga", 0.5, 0.3333, 0.4287], ["Ga", 0.6667, 0.6667, 0.4287], ["Ga", 0.8333, 1.0, 0.4287], ["Ga", 0.6667, 0.1667, 0.4287], ["Ga", 0.8333, 0.5, 0.4287], ["Ga", 0.0, 0.8333, 0.4287], ["Ga", 1.0, 0.3333, 0.4287], ["N", 0.0, 0.5, 0.4151], ["N", 0.1667, 0.8333, 0.4151], ["N", 0.0, 0.0, 0.4151], ["N", 0.1667, 0.3333, 0.4151], ["N", 0.3333, 0.6667, 0.4151], ["N", 0.3333, 0.1667, 0.4151], ["N", 0.5, 0.5, 0.4151], ["N", 0.6667, 0.8333, 0.4151], ["N", 0.5, 0.0, 0.4151], ["N", 0.6667, 0.3333, 0.4151], ["N", 0.8333, 0.6667, 0.4151], ["N", 0.8333, 0.1667, 0.4151], ["Ga", 0.0, 0.5, 0.3737], ["Ga", 0.1667, 0.8333, 0.3737], ["Ga", 0.0, 0.0, 0.3737], ["Ga", 0.1667, 0.3333, 0.3737], ["Ga", 0.3333, 0.6667, 0.3737], ["Ga", 0.3333, 0.1667, 0.3737], ["Ga", 0.5, 0.5, 0.3737], ["Ga", 0.6667, 0.8333, 0.3737], ["Ga", 0.5, 0.0, 0.3737], ["Ga", 0.6667, 0.3333, 0.3737], ["Ga", 0.8333, 0.6667, 0.3737], ["Ga", 0.8333, 0.1667, 0.3737], ["N", 0.1667, 0.6667, 0.3602], ["N", 0.3333, 1.0, 0.3602], ["N", 0.1667, 0.1667, 0.3602], ["N", 0.3333, 0.5, 0.3602], ["N", 0.5, 0.8333, 0.3602], ["N", 0.5, 0.3333, 0.3602], ["N", 0.6667, 0.6667, 0.3602], ["N", 0.8333, 1.0, 0.3602], ["N", 0.6667, 0.1667, 0.3602], ["N", 0.8333, 0.5, 0.3602], ["N", 0.0, 0.8333, 0.3602], ["N", 1.0, 0.3333, 0.3602], ["H", 0.3333, 1.0, 0.3386], ["H", 0.1667, 0.1667, 0.3386], ["H", 0.3333, 0.5, 0.3386], ["H", 0.5, 0.8333, 0.3386], ["H", 0.6667, 0.6667, 0.3386], ["H", 0.6667, 0.1667, 0.3386], ["H", 0.8333, 0.5, 0.3386], ["H", 0.0, 0.8333, 0.3386], ["H", 1.0, 0.3333, 0.3386], ["Ga", 0.0004, 0.4964, 0.9982], ["Ga", 0.1729, 0.8317, 0.0014], ["Ga", 0.0026, 0.0023, 0.0006], ["Ga", 0.1697, 0.3329, 0.9981], ["Ga", 0.3373, 0.6665, 0.999], ["Ga", 0.331, 0.1654, 0.0016], ["Ga", 0.5068, 0.5044, 0.9991], ["Ga", 0.6737, 0.8371, 0.9994], ["Ga", 0.5044, 0.0032, 0.0016], ["Ga", 0.663, 0.3287, 0.9999], ["Ga", 0.8334, 0.663, 0.9991], ["Ga", 0.8409, 0.1667, 0.999], ["N", 0.1677, 0.6613, 0.0132], ["N", 0.3351, 0.0005, 0.015], ["N", 0.1664, 0.1684, 0.0142], ["N", 0.3367, 0.5003, 0.0124], ["N", 0.5042, 0.8335, 0.013], ["N", 0.5005, 0.3343, 0.0134], ["N", 0.6735, 0.67, 0.0135], ["N", 0.8369, 0.0006, 0.0143], ["N", 0.6737, 0.1687, 0.0133], ["N", 0.8333, 0.4978, 0.0124], ["N", 0.0015, 0.8305, 0.0121], ["N", 0.0055, 0.3353, 0.0129], ["Ga", 0.1666, 0.6649, 0.0545], ["Ga", 0.3335, 0.0002, 0.0555], ["Ga", 0.1664, 0.1676, 0.0551], ["Ga", 0.3334, 0.4997, 0.0541], ["Ga", 0.5005, 0.8328, 0.0545], ["Ga", 0.5002, 0.334, 0.0547], ["Ga", 0.6677, 0.6673, 0.0546], ["Ga", 0.8335, 0.0002, 0.0549], ["Ga", 0.6684, 0.1673, 0.0547], ["Ga", 0.8336, 0.4998, 0.0543], ["Ga", 0.9997, 0.8328, 0.0544], ["Ga", 0.0012, 0.3337, 0.0542], ["N", 0.0, 0.5, 0.0685], ["N", 0.1667, 0.8333, 0.0685], ["N", 0.0, 0.0, 0.0685], ["N", 0.1667, 0.3333, 0.0685], ["N", 0.3333, 0.6667, 0.0685], ["N", 0.3333, 0.1667, 0.0685], ["N", 0.5, 0.5, 0.0685], ["N", 0.6667, 0.8333, 0.0685], ["N", 0.5, 0.0, 0.0685], ["N", 0.6667, 0.3333, 0.0685], ["N", 0.8333, 0.6667, 0.0685], ["N", 0.8333, 0.1667, 0.0685], ["Ga", 0.0, 0.5, 0.1099], ["Ga", 0.1667, 0.8333, 0.1099], ["Ga", 0.0, 0.0, 0.1099], ["Ga", 0.1667, 0.3333, 0.1099], ["Ga", 0.3333, 0.6667, 0.1099], ["Ga", 0.3333, 0.1667, 0.1099], ["Ga", 0.5, 0.5, 0.1099], ["Ga", 0.6667, 0.8333, 0.1099], ["Ga", 0.5, 0.0, 0.1099], ["Ga", 0.6667, 0.3333, 0.1099], ["Ga", 0.8333, 0.6667, 0.1099], ["Ga", 0.8333, 0.1667, 0.1099], ["N", 0.1667, 0.6667, 0.1234], ["N", 0.3333, 1.0, 0.1234], ["N", 0.1667, 0.1667, 0.1234], ["N", 0.3333, 0.5, 0.1234], ["N", 0.5, 0.8333, 0.1234], ["N", 0.5, 0.3333, 0.1234], ["N", 0.6667, 0.6667, 0.1234], ["N", 0.8333, 1.0, 0.1234], ["N", 0.6667, 0.1667, 0.1234], ["N", 0.8333, 0.5, 0.1234], ["N", 0.0, 0.8333, 0.1234], ["N", 1.0, 0.3333, 0.1234], ["Ga", 0.1667, 0.6667, 0.1648], ["Ga", 0.3333, 1.0, 0.1648], ["Ga", 0.1667, 0.1667, 0.1648], ["Ga", 0.3333, 0.5, 0.1648], ["Ga", 0.5, 0.8333, 0.1648], ["Ga", 0.5, 0.3333, 0.1648], ["Ga", 0.6667, 0.6667, 0.1648], ["Ga", 0.8333, 1.0, 0.1648], ["Ga", 0.6667, 0.1667, 0.1648], ["Ga", 0.8333, 0.5, 0.1648], ["Ga", 0.0, 0.8333, 0.1648], ["Ga", 1.0, 0.3333, 0.1648], ["N", 0.0, 0.5, 0.1783], ["N", 0.1667, 0.8333, 0.1783], ["N", 0.0, 0.0, 0.1783], ["N", 0.1667, 0.3333, 0.1783], ["N", 0.3333, 0.6667, 0.1783], ["N", 0.3333, 0.1667, 0.1783], ["N", 0.5, 0.5, 0.1783], ["N", 0.6667, 0.8333, 0.1783], ["N", 0.5, 0.0, 0.1783], ["N", 0.6667, 0.3333, 0.1783], ["N", 0.8333, 0.6667, 0.1783], ["N", 0.8333, 0.1667, 0.1783], ["Ga", 0.0, 0.5, 0.2197], ["Ga", 0.1667, 0.8333, 0.2197], ["Ga", 0.0, 0.0, 0.2197], ["Ga", 0.1667, 0.3333, 0.2197], ["Ga", 0.3333, 0.6667, 0.2197], ["Ga", 0.3333, 0.1667, 0.2197], ["Ga", 0.5, 0.5, 0.2197], ["Ga", 0.6667, 0.8333, 0.2197], ["Ga", 0.5, 0.0, 0.2197], ["Ga", 0.6667, 0.3333, 0.2197], ["Ga", 0.8333, 0.6667, 0.2197], ["Ga", 0.8333, 0.1667, 0.2197], ["N", 0.1667, 0.6667, 0.2333], ["N", 0.3333, 1.0, 0.2333], ["N", 0.1667, 0.1667, 0.2333], ["N", 0.3333, 0.5, 0.2333], ["N", 0.5, 0.8333, 0.2333], ["N", 0.5, 0.3333, 0.2333], ["N", 0.6667, 0.6667, 0.2333], ["N", 0.8333, 1.0, 0.2333], ["N", 0.6667, 0.1667, 0.2333], ["N", 0.8333, 0.5, 0.2333], ["N", 0.0, 0.8333, 0.2333], ["N", 1.0, 0.3333, 0.2333], ["H", 0.3333, 1.0, 0.2548], ["H", 0.1667, 0.1667, 0.2548], ["H", 0.3333, 0.5, 0.2548], ["H", 0.5, 0.8333, 0.2548], ["H", 0.6667, 0.6667, 0.2548], ["H", 0.6667, 0.1667, 0.2548], ["H", 0.8333, 0.5, 0.2548], ["H", 0.0, 0.8333, 0.2548], ["H", 1.0, 0.3333, 0.2548], ["O", 0.4009, 0.9866, 0.7704], ["O", 0.5635, 0.652, 0.9103], ["O", 0.2254, 0.7663, 0.6821], ["O", 0.0652, 0.0989, 0.7532], ["Ga", 0.1829, 0.9252, 0.825], ["O", 0.8163, 0.3944, 0.9091], ["Ga", 0.7008, 0.0105, 0.6521], ["Dy", 0.0111, 0.685, 0.6617], ["O", 0.198, 0.2395, 0.6877], ["O", 0.1783, 0.4525, 0.8998], ["O", 0.5586, 0.4759, 0.8633], ["O", 0.829, 0.1772, 0.6326], ["O", 0.7535, 0.185, 0.8593], ["O", 0.5956, 0.8279, 0.8127], ["Ga", 0.7342, 0.1932, 0.7163], ["O", 0.0343, 0.1544, 0.9149], ["Dy", 0.1863, 0.0381, 0.665], ["Ga", 0.1751, 0.7814, 0.7182], ["O", 0.6742, 0.3526, 0.6321], ["O", 0.3801, 0.094, 0.6904], ["O", 0.5171, 0.2136, 0.8847], ["O", 0.3161, 0.6759, 0.795], ["O", 0.7362, 0.6949, 0.8318], ["Dy", 0.0393, 0.0209, 0.8791], ["Ga", 0.1884, 0.1799, 0.9385], ["O", 0.34, 0.1173, 0.8252], ["O", 0.151, 0.904, 0.8635], ["Ga", 0.7162, 0.3156, 0.8763], ["Dy", 0.4097, 0.6439, 0.7299], ["Ga", 0.8602, 0.8767, 0.6538], ["O", 0.6063, 0.4539, 0.7979], ["O", 0.3487, 0.1581, 0.6324], ["O", 0.719, 0.2031, 0.6771], ["Ga", 0.6665, 0.5081, 0.65], ["O", 0.5703, 0.0455, 0.7274], ["O", 0.6472, 0.3235, 0.9602], ["Ga", 0.8474, 0.3776, 0.6594], ["O", 0.8632, 0.854, 0.9159], ["O", 0.3293, 0.6458, 0.6327], ["Dy", 0.6021, 0.7076, 0.8666], ["Ga", 0.7096, 0.0198, 0.8774], ["O", 0.7137, 0.8508, 0.9609], ["O", 0.5274, 0.8792, 0.8671], ["O", 0.1891, 0.0356, 0.9134], ["O", 0.3466, 0.6803, 0.9591], ["O", 0.1837, 0.8165, 0.9627], ["O", 0.4888, 0.008, 0.9634], ["O", 0.5671, 0.7947, 0.7553], ["Dy", 0.0439, 0.8554, 0.9369], ["O", 0.2886, 0.3087, 0.7927], ["O", 0.9907, 0.3558, 0.7757], ["O", 0.7995, 0.5066, 0.677], ["O", 0.4202, 0.6626, 0.6846], ["Ga", 0.4185, 0.7641, 0.8296], ["O", 0.1872, 0.3373, 0.9585], ["Dy", 0.9692, 0.3091, 0.926], ["O", 0.4548, 0.2467, 0.7421], ["Ga", 0.269, 0.8037, 0.7796], ["Ga", 0.23, 0.2024, 0.8245], ["O", 0.9667, 0.4687, 0.9591], ["O", 0.5203, 0.5106, 0.6294], ["Ga", 0.4125, 0.0685, 0.7295], ["Ga", 0.4226, 0.3229, 0.881], ["O", 0.9798, 0.855, 0.6787], ["O", 0.3725, 0.9287, 0.9139], ["O", 0.5334, 0.431, 0.68], ["Dy", 0.6005, 0.9805, 0.7764], ["O", 0.8254, 0.8004, 0.7769], ["Ga", 0.9502, 0.1724, 0.7609], ["O", 0.6983, 0.8566, 0.6325], ["O", 0.8203, 0.682, 0.634], ["O", 0.3329, 0.8714, 0.8279], ["O", 0.3758, 0.5963, 0.849], ["O", 0.0192, 0.0075, 0.9615], ["O", 0.0645, 0.0325, 0.8274], ["O", 0.8269, 0.642, 0.9559], ["O", 0.7763, 0.3649, 0.7311], ["O", 0.9875, 0.67, 0.7268], ["O", 0.5094, 0.9547, 0.648], ["Dy", 0.4623, 0.1557, 0.9345], ["O", 0.9989, 0.4085, 0.6843], ["Dy", 0.6124, 0.6548, 0.7821], ["Ga", 0.8541, 0.007, 0.9379], ["O", 0.8314, 0.0844, 0.791], ["Dy", 0.8483, 0.2864, 0.8171], ["Dy", 0.0113, 0.8688, 0.7534], ["O", 0.9706, 0.5065, 0.6325], ["Dy", 0.3587, 0.5143, 0.9319], ["O", 0.1191, 0.8318, 0.7902], ["Dy", 0.0069, 0.4586, 0.7308], ["Dy", 0.2616, 0.2642, 0.7338], ["Dy", 0.2029, 0.4498, 0.792], ["Dy", 0.0064, 0.2208, 0.6687], ["O", 0.237, 0.7005, 0.7441], ["O", 0.7673, 0.0797, 0.913], ["O", 0.0869, 0.3739, 0.8328], ["Ga", 0.3738, 0.7697, 0.6617], ["O", 0.9026, 0.2046, 0.7256], ["O", 0.3137, 0.1565, 0.9632], ["Ga", 0.6827, 0.5091, 0.833], ["O", 0.5327, 0.5465, 0.9614], ["O", 0.1578, 0.8533, 0.6335], ["Ga", 0.6855, 0.6948, 0.9404], ["Ga", 0.8087, 0.4647, 0.9448], ["Dy", 0.3797, 0.9772, 0.8705], ["Dy", 0.5177, 0.1617, 0.657], ["O", 0.5327, 0.5378, 0.7407], ["O", 0.8246, 0.0012, 0.6767], ["Dy", 0.66, 0.466, 0.718], ["O", 0.0104, 0.0261, 0.6338], ["O", 0.6541, 0.1923, 0.7956], ["Ga", 0.2104, 0.4364, 0.8627], ["O", 0.2504, 0.2745, 0.8615], ["O", 0.2218, 0.4354, 0.7423], ["O", 0.2134, 0.955, 0.7299], ["O", 0.8119, 0.9422, 0.8624], ["O", 0.3728, 0.321, 0.9177], ["Dy", 0.358, 0.4654, 0.6597], ["Ga", 0.3528, 0.8418, 0.9473], ["Dy", 0.8393, 0.9174, 0.8165], ["O", 0.7814, 0.4241, 0.8438], ["O", 0.1672, 0.3367, 0.6343], ["O", 0.8774, 0.1615, 0.9618], ["Dy", 0.4865, 0.2302, 0.7888]]}, "definitions": "The barrier for holes is the channel's valence edge less the insulator's, and that for electrons is the insulator's conduction edge less the channel's. By our own rule, the glass's valence edge passes over one filled level for every 20 anions, which in oxides usually puts it 0.2 to 0.7 eV under the highest, and with nitrogen can put it further. Its conduction edge passes over up to as many empty levels that are spread over fewer than ten atoms.", "run_times": ["r²SCAN and HSE06 on the channel's crystal in our DFT code (4 atoms): 11 s on 16 vCPUs (Intel Xeon).", "melt, quench and vibrations of the glass with PET-MAD, 6 runs (110 atoms): 1,610 to 2,680 s each on 4 vCPUs (AMD EPYC).", "r²SCAN relaxation of the glass in our DFT code, 6 runs (110 atoms): 219 to 532 s each on 16 vCPUs (Intel Xeon).", "levels of the glass in our DFT code, once with HSE06 and twice with dielectric-dependent PBE0, 6 runs (110 atoms): 431 to 652 s each on 16 vCPUs (Intel Xeon).", "melt and quench of the insulator on the channel with PET-MAD, 10 runs (292 atoms): 1,109 to 2,661 s each on 16 vCPUs (AMD EPYC).", "r²SCAN relaxation of the stack in our DFT code, 10 runs (382 atoms): 568 to 972 s each on 16 vCPUs (Intel Xeon)."]}